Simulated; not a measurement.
{"formula": "GeSi", "space_group": "F-43m", "property": "point defect", "of": {"defect": "Pt on Ge's site"}, "method": {"name": "r²SCAN supercell at one k-point, searched from several starting structures in PBEsol, corrected for its size, and set against HSE06's band edges, with the energies from a larger supercell of 256 atoms", "program": "VASP 6.6.1, with our DFT code for the band edges and the permittivity, and pydefect 0.10.1 for the correction", "known_error": "Twenty-nine levels of Ti to Cu, nearly all in tetrahedral semiconductors, were 0.2 eV from measured ones on average, but both in gaps of over 3.5 eV were 0.8 too high; formation energies were 0.5 eV off for Schottky and Frenkel pairs, nearly all in halides, and a like calculation of neutral oxygen vacancies was 0.8 eV off; those tests had no larger supercell and no 4d or 5d guest. None of our checks against measurement used the larger supercell that is used here, or its k-point."}, "notes": ["Where Pt has a partly filled d or f shell, its levels are less sure, since r²SCAN misplaces such a shell.", "Spin–orbit coupling is left out, though it is strong in the 5d shell of Pt, so any level or spin that involves that shell is less sure."], "caution": "Some of these results are doubtful; see the notes after them.", "values": {"host_band_gap_eV": 1.1, "stable_charges": null, "transition_levels": [{"charges": "+2/+1", "above_valence_band_eV": null, "below_conduction_band_eV": null}, {"charges": "+1/0", "above_valence_band_eV": null, "below_conduction_band_eV": null}, {"charges": "0/-1", "above_valence_band_eV": 0.76, "below_conduction_band_eV": 0.34}, {"charges": "-1/-2", "above_valence_band_eV": null, "below_conduction_band_eV": null}], "formation_energy_with_fermi_level_at_valence_band_top_eV": {"+2": null, "+1": null, "0": 1.55, "-1": 2.31, "-2": 3.25}, "formation_energy_with_fermi_level_in_mid_gap_eV": 1.55, "growth_for_these_energies": {"favours_the_defect": "most", "chemical_potentials_from_elements_at_0_K_eV": {"Pt": -1.38, "Ge": 0.0}, "in_equilibrium_with": ["the phases into which the crystal would decompose, in its place", "elemental Ge", "elemental Si", "solid PtSi from the Materials Project"]}, "unpaired_electrons": {"+2": 0, "+1": 1, "0": null, "-1": 1, "-2": 0}}, "structure": {"cell": {"a": 5.545}, "sites": [["Ge", "4a", 0, 0, 0], ["Si", "4c", 0.25, 0.25, 0.25]], "relaxed_in": "r²SCAN", "starting_structure": "a calculated one from the Materials Project"}, "ground_state": {"method": "r²SCAN", "program": "our DFT code", "energy_above_hull_meV_per_atom": 13, "magnetic_order": "none"}, "notes_on_the_results": {"notes": ["Charges from +2 to −2 were calculated, in a supercell of 54 atoms whose images lie 11.8 Å apart. There, at one mean-value k-point, away from Γ, VASP relaxed 17 defect structures with PBEsol, and then, with r²SCAN, the best at each charge that the defect held. A relaxation stops, often at its first step in the second functional, once it is predicted to gain under 4 meV more in the first or 8 meV in the second, and that gain is counted. One that runs out of steps may have up to 50 meV left. The size correction (after Kumagai and Oba) uses a static permittivity of 13.0.", "Aligned by the mean electrostatic potential, HSE06's valence-band top lies 0.20 eV below r²SCAN's, and its conduction-band bottom 0.13 eV above r²SCAN's, whose gap is 0.78 eV with the supercell's settings. Unless it is said below, a deep level stays put while those edges move, so its depth changes by that edge's shift.", "With r²SCAN, VASP also relaxed the states that come within 1 eV of being stable in a larger supercell, of 256 atoms whose images lie 19.2 Å apart, and corrected them likewise. That changed their energies by −0.45 eV at +2, +0.07 eV at +1, +0.48 eV at 0, +0.50 eV at −1 and +0.41 eV at −2. That cell is body-centred cubic, and its one k-point, the zone's corner P, at (¼, ¼, ¼), keeps the whole symmetry of a tetrahedral site. The first cell's k-point doesn't, and so it splits degenerate levels, and can lower a defect's energy and distort it falsely. So a distortion that is described here may be partly or wholly false. The results include those changes, while the structures and the energy of any state that wasn't run there are the first cell's. Counting from the valence-band top, the first cell alone gave (0/−1) at 0.74 eV; (−1/−2) at 1.04 eV. Not all of that is settled. A still larger cell might move (+2/+1), (+1/0) and the formation energy by up to as much again, either way.", "Only one spin was run at each charge in the larger supercell. At a charge of 0, a state with more unpaired electrons may lie as low there or lower, and would then move any level beside that charge. So near a band edge, and at so high a charge, (+2/+1) and (−1/−2) may not lie in the gap at all, given the error of the correction for the cell's size. That leaves the list of stable charges and the levels (+2/+1) and (−1/−2) unsettled.", "At a charge of 0, it has 4 Si at 2.31 to 2.35 Å, where Ge had 4 Si at 2.40 Å. At a charge of −1, with one unpaired electron and 37% of the atoms' spin on one Pt, it has 4 Si at 2.31 Å, where Ge had 4 Si at 2.40 Å. At a charge of +1, with one unpaired electron and 49% of the atoms' spin on one Pt and one Si, it has 4 Si at 2.35 to 2.37 Å, where Ge had 4 Si at 2.40 Å. At a charge of +2, it has 4 Si at 2.38 Å, where Ge had 4 Si at 2.40 Å. At a charge of −2, it has 4 Si at 2.27 Å, where Ge had 4 Si at 2.40 Å.", "These energies put the crystal 13 meV per atom above its competing phases of other formulas, which is within the functional's error, so it is taken as level with them, which narrows the chemical potentials' range or fixes them.", "No figures are given for its capture of a hole at a charge of −1, since the atoms' relaxation between the two charges was calculated only in the first supercell, whose k-point can distort them falsely.", "This method gives each carrier all of its band edge's move from r²SCAN to HSE06, or none of it, though a carrier may really take a part. Carriers that several atoms near the defect share, or that spread widely only in the larger supercell, are given none, which may leave the calculated state too low at a charge of +2 and +1. So the energy at a charge of +2 or +1 turns on that, and isn't settled. That leaves the list of stable charges and the levels (+2/+1) and (+1/0) unsettled.", "These numbers aren't settled, and are only for information. The charges that came out stable are +2, +1, 0, −1 and −2. With the Fermi level at the valence-band top, the formation energy came out at 1.15 eV at a charge of +2 and 1.24 eV at +1. Counted from the valence-band top, the runs put the level (+2/+1) at 0.09 eV, the level (+1/0) at 0.31 eV and the level (−1/−2) at 0.94 eV.", "The charge −1 is stable by only 0.09 eV, which is within this method's error, so it may not be stable at all. Each charge's spin was chosen at a k-point that splits degenerate levels, and in PBEsol unless another came close there, so a higher one may be the true one. An electron that might trap itself beside it wasn't sought. At a charge of 0 and −1 the larger supercell changed the energy by far more than is usual, which may come from the first cell's k-point or from a change of structure, so the energies and levels there are less sure. Only the nearest neighbours are listed, so longer bonds may be left out.", "Another form of this crystal is 5 meV per atom lower, so this one may be unstable to a distortion that this supercell can't hold.", "The remaining notes are on the crystal's structure and ground state.", "At its size, the gap in r²SCAN is typically 20 to 40% too narrow, by our tests, and can be under half the real one."]}, "run_times": {"this_property": ["Our DFT code, r²SCAN single point (2 atoms, 6×6×6 k-mesh): 2 s on 4 vCPUs (AMD EPYC 9R05).", "Our DFT code, HSE06 single point with band energies (2 atoms, 7×7×7 k-mesh, bands at 3 k-points): 6 s on 16 vCPUs (AMD EPYC).", "Our DFT code, r²SCAN single point with band energies (2 atoms, 432 k-points, bands at 4 k-points): 3 s on 4 vCPUs (Intel Xeon 6975P-C).", "Our DFT code, r²SCAN DFPT Γ-point phonons, permittivity and Born charges with their ground state (2 atoms, 7×7×7 k-mesh, 10×10×10 k-mesh for the density and further k-points of its own for the field's response): 12 s on 4 vCPUs (Intel Xeon 6975P-C).", "pydefect, finite-size charge corrections, 23 runs: 2 to 3 s each on 4 vCPUs (AMD EPYC), summing to 60 s.", "Its runs, timed or not, include those on the perfect crystal, and any on an element, but not those behind its hull of competing phases."]}}